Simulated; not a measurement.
{"formula": "Ba5Se4Br", "space_group": "Immm", "property": "electric field gradients and quadrupole couplings", "method": {"name": "r²SCAN+rVV10", "program": "dft", "known_error": "In our tests on 74 crystals, 83 quadrupole couplings of various elements lay typically 10% from the measured ones, and within 25% four times in five, though small ones can be far off."}, "notes": ["The gradients are for atoms at rest. Vzz is the tensor's principal value of largest size. A coupling is the size of eQVzz/h, for the isotope's tabulated quadrupole moment Q (Stone, IAEA, INDC(NDS)-0833, 2021). A site's number counts its element's sites in the structure's order."], "values": {"sites": {"Ba1": {"Vzz_1e21_V_per_m2": 11.2, "asymmetry": 0.08, "isotope": "137Ba", "quadrupole_coupling_size_MHz": 63.9, "highest_NQR_line_MHz": 32.0}, "Ba2": {"Vzz_1e21_V_per_m2": -1.08, "asymmetry": 0.3, "isotope": "137Ba", "quadrupole_coupling_size_MHz": 6.15, "highest_NQR_line_MHz": 3.12}, "Ba3": {"Vzz_1e21_V_per_m2": -5.23, "asymmetry": 0.37, "isotope": "137Ba", "quadrupole_coupling_size_MHz": 29.8, "highest_NQR_line_MHz": 15.3}, "Se1": {"Vzz_1e21_V_per_m2": 1.34, "asymmetry": 0.19}, "Se2": {"Vzz_1e21_V_per_m2": 0.81, "asymmetry": 0.14}, "Br": {"Vzz_1e21_V_per_m2": 0.94, "asymmetry": 0.52, "Vzz_axis": "along a", "isotope": "79Br", "quadrupole_coupling_size_MHz": 7.04, "highest_NQR_line_MHz": 3.68}}}, "structure": {"cell": {"a": 4.664, "b": 6.578, "c": 23.311}, "sites": [["Ba", "2a", 0, 0, 0], ["Ba", "4i", 0, 0, 0.1993], ["Ba", "4i", 0, 0, 0.3937], ["Se", "4j", 0.5, 0, 0.098], ["Se", "4j", 0.5, 0, 0.2998], ["Br", "2d", 0.5, 0, 0.5]], "relaxed_in": "r²SCAN+rVV10", "starting_structure": "a calculated one from the Alexandria database"}, "ground_state": {"method": "r²SCAN+rVV10", "program": "dft", "energy_above_hull_meV_per_atom": 9, "magnetic_order": "none"}, "notes_on_the_results": {"notes": ["By Löwdin's projections, Br's p orbital along the axis of Vzz holds 1.79 electrons, and the two across it 1.78 each on average. These counts move charge from anions to cations, so they compare only between sites with like neighbours, and to about 0.03 electron. In our tests an imbalance of under 0.2 electron followed the gradient poorly.", "At Ba1, Ba2, Ba3, Se1 and Se2, a coarser mesh of k-points may change the gradient by up to a quarter, or by 0.04 × 10²¹ V/m² where it is small."]}, "run_times": {"this_property": ["r²SCAN+rVV10 single point with electric field gradients, 2 runs (10 atoms): 23 s (560 k-points) and 52 s (1,200 k-points) on 16 vCPUs (Intel Xeon).", "r²SCAN+rVV10 single point (10 atoms, 288 k-points): 17 s on 16 vCPUs (AMD EPYC).", "Together these used 25 vCPU-minutes."]}}